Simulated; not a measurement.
{"formula": "Sr3Ca12Zn", "space_group": "P4/mmm", "property": "electric field gradients and quadrupole couplings", "method": {"name": "r²SCAN", "program": "dft", "known_error": "In our tests on 74 crystals, 83 quadrupole couplings of various elements lay typically 10% from the measured ones, and within 25% four times in five, though small ones can be far off."}, "notes": ["The gradients are for atoms at rest. Vzz is the tensor's principal value of largest size. A coupling is the size of eQVzz/h, for the isotope's tabulated quadrupole moment Q (Stone, IAEA, INDC(NDS)-0833, 2021). A site's number counts its element's sites in the structure's order."], "caution": "Some of these results are doubtful; see the notes after them.", "values": {"sites": {"Sr1": {"Vzz_1e21_V_per_m2": -0.24, "asymmetry": 0.0, "isotope": "87Sr", "quadrupole_coupling_size_MHz": 1.74, "highest_NQR_line_MHz": 0.291}, "Sr2": {"Vzz_1e21_V_per_m2": 0.96, "asymmetry": 0.0, "isotope": "87Sr", "quadrupole_coupling_size_MHz": 7.1, "highest_NQR_line_MHz": 1.18}, "Ca1": {"Vzz_1e21_V_per_m2": -0.1, "asymmetry": 0.0, "isotope": "43Ca", "quadrupole_coupling_size_MHz": 0.096, "highest_NQR_line_MHz": 0.02}, "Ca2": {"Vzz_1e21_V_per_m2": -0.27, "asymmetry": 0.0, "isotope": "43Ca", "quadrupole_coupling_size_MHz": 0.264, "highest_NQR_line_MHz": 0.057}, "Ca3": {"Vzz_1e21_V_per_m2": -0.96, "asymmetry": 0.0, "isotope": "43Ca", "quadrupole_coupling_size_MHz": 0.946, "highest_NQR_line_MHz": 0.203}, "Ca4": {"Vzz_1e21_V_per_m2": -0.08, "asymmetry": 0.31, "isotope": "43Ca", "quadrupole_coupling_size_MHz": 0.079, "highest_NQR_line_MHz": 0.017}, "Ca5": {"Vzz_1e21_V_per_m2": 0.51, "asymmetry": 0.97, "isotope": "43Ca", "quadrupole_coupling_size_MHz": 0.501, "highest_NQR_line_MHz": 0.096}, "Zn": {"Vzz_1e21_V_per_m2": 3.44, "asymmetry": 0.0, "Vzz_axis": "along c", "isotope": "67Zn", "quadrupole_coupling_size_MHz": 10.1, "highest_NQR_line_MHz": 3.04}}}, "structure": {"cell": {"a": 5.664, "c": 21.262}, "sites": [["Sr", "1a", 0, 0, 0], ["Sr", "2g", 0, 0, 0.2692], ["Ca", "1c", 0.5, 0.5, 0], ["Ca", "1d", 0.5, 0.5, 0.5], ["Ca", "2h", 0.5, 0.5, 0.2734], ["Ca", "4i", 0, 0.5, 0.1354], ["Ca", "4i", 0, 0.5, 0.4051], ["Zn", "1b", 0, 0, 0.5]], "relaxed_in": "r²SCAN", "starting_structure": "a calculated one from the Alexandria database"}, "ground_state": {"method": "r²SCAN", "program": "dft", "energy_above_hull_meV_per_atom": 64, "magnetic_order": "none"}, "notes_on_the_results": {"notes": ["At Sr1, Sr2, Ca1, Ca2, Ca3, Ca4 and Ca5, a coarser mesh of k-points may change the gradient by up to a quarter, or by 0.04 × 10²¹ V/m² where it is small.", "Where the asymmetry is near 1, Vzz's sign and axis say little."]}, "run_times": {"this_property": ["r²SCAN single point with electric field gradients, 2 runs (16 atoms): 18 s (256 k-points) and 19 s (144 k-points) on 16 vCPUs (AMD EPYC)."]}}